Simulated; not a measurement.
{"formula": "Na6MnTe4", "space_group": "P6_3mc", "property": "altermagnetism and spin splitting", "method": {"name": "r²SCAN+rVV10", "program": "dft", "known_error": "Its classing of a given order agreed with a second analysis for all 137 antiferromagnets in our tests, so it is as sure as the calculated order and structure."}, "notes": ["These values belong to the calculated collinear order, which may well not be the real one, and another order would have others.", "In the calculated order, spins are opposed in half of the Mn–Mn pairs at 6.92 Å and in all at 7.62 Å. The real crystal's pattern can be another.", "The values leave out spin–orbit coupling.", "The remaining notes are on the crystal's structure and ground state.", "Without a U, the gap in r²SCAN+rVV10 of a compound with moments on an open d shell can be several times too narrow.", "With spin–orbit coupling a gap in r²SCAN+rVV10 is usually too narrow, so it needn't be nearer the real one than the gap without.", "r²SCAN+rVV10 can choose the wrong magnetic order, or give one to a crystal that really has none."], "caution": "Some of these results are doubtful; see the notes after them.", "values": {"is_altermagnet": false, "largest_spin_moment_within_a_sphere_μB": 4.32, "best_other_order_less_best_altermagnet_meV_per_magnetic_atom": -0.3}, "structure": {"cell": {"a": 9.999, "c": 7.62}, "sites": [["Na", "6c", 0.1498, 0.8502, 0], ["Na", "6c", 0.4738, 0.5262, 0.3271], ["Mn", "2b", "1/3", "2/3", 0.7056], ["Te", "2b", "1/3", "2/3", 0.0644], ["Te", "6c", 0.1842, 0.8158, 0.5964]], "relaxed_in": "r²SCAN+rVV10", "starting_structure": "a measured one from the Crystallography Open Database"}, "ground_state": {"method": "r²SCAN+rVV10", "program": "dft", "energy_above_hull_meV_per_atom": 6, "magnetic_order": "antiferromagnetic"}, "notes_on_the_results": {"notes": ["It isn't an altermagnet, since a translation takes one spin's atoms to the other's, which makes the two spins' bands the same at every k-point. Of the orders that were searched, the best altermagnet lies within 0.5 meV per Mn of it, which is too close to rank. That compares the best order of each sort on the structure and k-points of the search's rougher runs, and so leaves out what each gains by relaxing.", "The remaining notes are on the crystal's structure and ground state.", "The ground state's band edges weren't searched for again with spin–orbit coupling, so its gap with that may be too wide."]}}